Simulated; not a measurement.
{"formula": "LiCuMnCl4", "space_group": "Imma", "property": "relaxed structure and formation energy", "method": {"name": "r²SCAN+U (U = 1.7 eV on Mn)", "program": "dft", "known_error": "On oxides and halides with a U in our tests, it missed measured formation enthalpies by 0.03 eV per atom and volumes by 1% on average. Its competing phases and elements may have used any of our builds. Put on one zero, their energies agreed within 0.13 meV per atom in nine of ten, but about one magnetic run in fifty ended in another state."}, "notes": ["A learned potential took the relaxation's first steps, and DFT finished it. No distortion of lower symmetry was looked for, except any that an order of spins or orbitals brings, so the crystal may be unstable against one.", "The hull is built from a list of measured and predicted phases of these elements, in the same method. Most of those were relaxed by a learned potential and then loosely by DFT, which in a few left the potential's cell as it was.", "The energies of the metals with a U, and of O₂, F₂ and Cl₂, each have a shift that is fitted to measured formation enthalpies.", "A label such as Cl1 counts that element's sites, in the structure's order.", "The formation energy is relative to bcc Li, fcc Cu, Mn's fitted energy and Cl₂'s fitted energy.", "Our list of phases has no other structure of this formula, so none was compared.", "r²SCAN binds monovalent Cu in halides too weakly against divalent Cu and the metal, by 0.3 to 0.5 eV for each Cu atom in our tests against measurement. So it makes the real CuCl, CuBr and CuI unstable, and halides with less Cu too stable.", "Its gap is called direct or indirect in the zone of the magnetic cell, which is twice as large as the crystal's primitive cell and folds its bands.", "In our tests on five chlorides and bromides, the gap in r²SCAN with a U was up to 1.5 eV too narrow.", "r²SCAN+U can choose the wrong magnetic order, or give one to a crystal that really has none."], "structure": {"cell": {"a": 7.256, "b": 7.433, "c": 10.344}, "sites": [["Li", "4c", 0.25, 0.25, 0.25], ["Cu", "4e", 0, 0.25, 0.6423], ["Mn", "4a", 0, 0, 0], ["Cl", "8h", 0, 0.0133, 0.2423], ["Cl", "8i", 0.2439, 0.25, 1.0004]], "relaxed_in": "r²SCAN+U (U = 1.7 eV on Mn)", "before_relaxation": {"source": "a calculated one, made by putting other elements into a structure from the Materials Project or the Crystallography Open Database and relaxing it with the learned potential PET-OMat", "space_group": "Imma", "cell": {"a": 7.339, "b": 7.434, "c": 10.364}, "sites": [["Li", "4c", 0.25, 0.25, 0.25], ["Cu", "4e", 0, 0.25, 0.6417], ["Mn", "4a", 0, 0, 0], ["Cl", "8h", 0, 0.0137, 0.2412], ["Cl", "8i", 0.242, 0.25, 0.9997]]}}, "values": {"formation_energy_eV_per_atom": -1.448, "energy_above_hull_meV_per_atom": 14, "band_gap_eV": 2.43, "gap_is_direct": false, "least_direct_gap_eV": 2.5, "density_g_per_cm3": 3.18, "volume_Å3_per_atom": 19.92, "magnetic_order": "antiferromagnetic", "kind_of_order_is_decided_in_this_method": true, "net_moment_μB_per_formula_unit": 0.0, "dimensions_of_bonding": 3, "is_polar": false, "nearest_neighbours_Å": {"Cu–Cl": 2.29, "Mn–Cl": 2.51, "Li–Cl": 2.53}, "neighbours": {"Li": "6 Cl (4 at 2.53 and 2 at 2.58 Å) [LiCl₆ octahedron]", "Cu": "4 Cl (2 at 2.29 and 2 at 2.37 Å) [CuCl₄ tetrahedron, angles 103 to 117°]", "Mn": "6 Cl (2 at 2.51 and 4 at 2.57 Å) [MnCl₆ octahedron]", "Cl1": "1 Cu at 2.29 Å, 1 Mn at 2.51 Å and 2 Li at 2.53 Å", "Cl2": "1 Cu at 2.37 Å, 2 Mn at 2.57 Å and 1 Li at 2.58 Å"}, "shortest_distances_of_other_pairs_Å": {"Li–Li": 3.63, "Li–Mn": 3.66, "Mn–Mn": 3.72}, "lowest_mixture_of_other_formulas": [{"formula": "Li2MnCl4", "space_group": "Imma", "share_of_atoms": 0.5, "formation_energy_eV_per_atom": -1.883, "structure_is_from": "the Materials Project"}, {"formula": "Cu3Cl4", "space_group": "I-42m", "share_of_atoms": 0.25, "formation_energy_eV_per_atom": -0.68, "structure_is_from": "OQMD"}, {"formula": "MnCl2", "space_group": "R-3m", "share_of_atoms": 0.214, "formation_energy_eV_per_atom": -1.637, "structure_is_from": "the Materials Project"}, {"formula": "Cu", "share_of_atoms": 0.036}], "energy_above_that_mixture_meV_per_atom": 14}, "notes_on_the_results": {"notes": ["Through its 6 Cl, Li shares edges with 2 Li and 4 Mn, and corners with 6 Cu. Through its 4 Cl, Cu shares corners with 6 Li and 6 Mn. Through its 6 Cl, Mn shares edges with 4 Li and 2 Mn, and corners with 6 Cu.", "Occupations of the d shells' natural orbitals, out of 1 for each spin, with U = 1.7 eV on Mn: Mn, majority 1.00 × 4, 0.99 and minority 0.10, 0.09, 0.03 × 2, 0.02."]}, "run_times": {"relaxation_and_ground_state": ["The learned potential PET-OMat, first guess at the structure, which DFT may not use (14 atoms): 8 s on 4 vCPUs (AMD EPYC).", "r²SCAN+U single point, 8 runs (spin-polarised): from 24 s (14 atoms, 45 k-points) to 49 s (28 atoms, 24 k-points, light settings) on 4 vCPUs (Intel Xeon), summing to 4.3 min.", "r²SCAN+U single point, 8 runs (spin-polarised): from 9 s (28 atoms, 24 k-points, light settings) to 31 s (28 atoms, 72 k-points) on 16 vCPUs, summing to 2.5 min.", "r²SCAN+U relaxation (14 atoms, 45 k-points, spin-polarised, 5 steps): 5 s on 16 vCPUs (AMD EPYC).", "r²SCAN+U single point with band energies, 2 runs (28 atoms, 72 k-points, spin-polarised): 13 s (bands at 15 k-points) and 51 s (bands at 43 k-points) on 16 vCPUs.", "Together these used 76 vCPU-minutes."]}}